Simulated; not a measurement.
{"formula": "K3Np(PO4)2", "space_group": "P2_1/m", "property": "magnetic ground state among collinear orders", "method": {"name": "r²SCAN", "program": "dft", "known_error": "On compounds of Ce, Yb and the actinides in our tests, it told rightly whether a magnet has a net moment or is an antiferromagnet in 29 of 41, and gave moments to 30 of 43 that have no magnetic order."}, "notes": ["The moments are spins alone, and a site's is that within a sphere whose radius is about 0.4 of its atom's shortest bond.", "The values with spin–orbit coupling rest on a further run, with no atom moved and the spins started along c. All the others leave it out. A small change in an actinide's spin doesn't show that the coupling matters little.", "A partly filled 5f shell has several states in r²SCAN, and a calculation can end in one that is up to 0.1 eV per atom above the lowest, with another gap and another ranking of the magnetic orders.", "The moments on neptunium are the spins alone, without the orbital moment, which opposes the spin and is usually as large or larger. The real moments on neptunium, and their order, may be quite different, or they may vanish.", "r²SCAN puts the filled 5f levels of neptunium too high and the empty ones too low, so the real gap may be much wider than r²SCAN's, as it was by 1.5 to 2 eV in our tests of three dioxides.", "With spin–orbit coupling a gap in r²SCAN is usually too narrow, so it needn't be nearer the real one than the gap without."], "caution": "Some of these results are doubtful; see the notes after them.", "values": {"magnetic_order": "ferromagnetic", "kind_of_order_is_decided_in_this_method": false, "net_moment_μB_per_formula_unit": 4.0, "magnetisation_T": 0.23, "site_moments_μB": {"Np": 3.47}, "with_spin_orbit": {"sizes_of_spin_moments_μB": {"Np": 3.35}, "net_spin_moment_μB_per_formula_unit": 3.89}, "without_it_on_the_same_k_points": {"sizes_of_spin_moments_μB": {"Np": 3.47}, "net_spin_moment_μB_per_formula_unit": 4.0}, "list_of_orders": [{"order": "spins opposed in half of the Np–Np pairs at 4.88 Å, half at 6.29 Å and none at 7.47 Å", "energy_meV_per_magnetic_atom": -0.1}, {"order": "spins opposed in half of the Np–Np pairs at 4.88 Å, half at 6.29 Å and all at 7.47 Å", "energy_meV_per_magnetic_atom": 0.0}, {"order": "spins opposed in none of the Np–Np pairs at 4.88 Å, none at 6.29 Å and all at 7.47 Å", "energy_meV_per_magnetic_atom": 0.0}, {"order": "parallel spins", "energy_meV_per_magnetic_atom": 0}, {"order": "spins opposed in all of the Np–Np pairs at 4.88 Å, none at 6.29 Å and none at 7.47 Å", "energy_meV_per_magnetic_atom": 0.1}]}, "structure": {"cell": {"a": 7.468, "b": 5.624, "c": 9.603, "beta": 90.81}, "sites": [["K", "2e", 0.0098, 0.25, 0.1908], ["K", "2e", 0.2982, 0.25, 0.9158], ["K", "2e", 0.8613, 0.25, 0.594], ["Np", "2e", 0.5086, 0.25, 0.2927], ["P", "2e", 0.3004, 0.25, 0.5742], ["P", "2e", 0.7373, 0.25, 0.9152], ["O", "2e", 0.2183, 0.25, 0.4253], ["O", "2e", 0.5063, 0.25, 0.5603], ["O", "2e", 0.6819, 0.25, 0.0701], ["O", "2e", 0.9401, 0.25, 0.9003], ["O", "4f", 0.2401, 0.0256, 0.6536], ["O", "4f", 0.3432, 0.5261, 0.1562]], "relaxed_in": "r²SCAN", "starting_structure": "a guess, made by putting other elements into another crystal's structure, and relaxing or resizing it with learned potentials"}, "ground_state": {"method": "r²SCAN", "program": "dft", "energy_above_hull_meV_per_atom": 0}, "notes_on_the_results": {"notes": ["By their coarse meshes of k-points, the list's energies can be several meV off.", "The lowest orders that were compared lie within 1 meV per magnetic atom of each other, so in this method the crystal would order only below about 10 K, if at all, unless other pairs of spins couple more strongly.", "The magnetic order is undecided, since the lowest states are too close to rank with confidence. One of them has opposed spins and no net moment, and the values are for another.", "No state is clearly lower than this one, of those found from ten collinear starts. The list's distances and energies, per Np, are from rougher runs with fewer k-points, on the structure relaxed from parallel spins. With the full k-points, and relaxed only where that promised a gain, the best other state lies 0.1 meV per Np lower. That is so slight that parallel spins are shown by convention. The gap depends on the order: in r²SCAN and on the same k-points, another state, with opposed spins and no net moment, has a gap that is 0.07 eV wider. The list leaves out further states, from 0.0 up."]}}